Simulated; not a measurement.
{"fragment": "SiHOH", "formula": "SiH2O", "face": "tetragonal MoSi₂(110)", "about": "Part of a network of reactions for the thermal atomic layer deposition of MoSi2 on itself. The slab was cut from the crystal at rev-vdW-DF2's lattice (a = 3.215, c = 7.867 Å), and is 6.8 Å thick, with its lowest 50% of atoms held and Mo and Si outermost. In rev-vdW-DF2 its surface energy is 8% above that of the lowest face that was tried, (112), at chemical potentials midway between those of the film's equilibria with its two neighbouring solids. In rev-vdW-DF2's tests of this slab with Cl, CO and an adatom, a finer k-mesh than the energies' moved an energy of adsorption by up to 0.005 eV (0.2%), a wider cell (where the site was the same) by 0.007 eV (0.3%), and more held layers by 0.04 eV (2.1%), where the percentages are of those energies' mean size. The film is taken to be this form of the crystal, though it may grow in another, or be amorphous.", "method": "Plane-wave PAW DFT. rev-vdW-DF2 made the structures and vibrations, from starts that learned potentials proposed, and r²SCAN+rVV10, optB88-vdW and RPBE are single points on those structures. optB88-vdW is close kin to rev-vdW-DF2, so their agreement shows little, and RPBE has no dispersion, so it binds large fragments too weakly. A star marks what is adsorbed. Each fragment is alone in its cell on a clean face, where a film that grows is crowded and rough. Energies are electronic, with no zero-point energy unless they say so. The slab is Mo28Si56, with its lowest 42 atoms held, in a cell of 1.25 nm² by 22.5 Å, with a dipole correction. Its k-mesh is 2×2 shifted for structures and 3×3 for energies, which are extrapolated from a Gaussian smearing of 0.2 eV. Each energy had a search for lower electronic states. rev-vdW-DF2's also tested for a magnet, and the other methods have spin only where it found one. Free molecules and solids were relaxed in rev-vdW-DF2 too, in cells and meshes of their own, and each method has one cutoff for them and the slab. Atoms count as bonded within 1.22 times the sum of their covalent radii plus 0.1 Å, and hollows of different stacking aren't told apart. Wavenumbers are with the slab held still, so by the reduced mass the stretch of a bond to one of its atoms is too low, by up to about half where that atom is much the lighter.", "search": "The learned potential PET-MAD relaxed 40 starts, which were made by docking it at random sites. It then tried 16 changes to the lowest. Another learned potential relaxed 96 more starts. DFT relaxed 5 of the proposed structures.", "known_errors": ["Against 9 binding energies of H, O and small molecules on Ru, Rh and Ir, derived from measurements, the mean absolute error was 0.33 eV (29% of the mean size) in rev-vdW-DF2, 0.49 (43%) in r²SCAN+rVV10, 0.33 (29%) in optB88-vdW and 0.29 (25%) in RPBE. In rev-vdW-DF2, all of them were too strong. RPBE's error is mostly that of NH₃ and two alkanes, which it binds too weakly or not at all. In rev-vdW-DF2, 7 differences between them of over 0.2 eV (0.61 on average) were 25% off, and 100% had the right sign. So rev-vdW-DF2 missed our pass mark (0.2 eV and 25%, with differences under 50% off and 85% right in sign). Trends between faces are barely tested. No measured case had a halogen, a precursor or a large ligand, or was on Mo or a compound.", "A random 75 early fragments were searched again, about three times as hard and from another seed. In rev-vdW-DF2 that found a state over 0.1 eV lower (3% of a mean formation energy) in 6 of them, by at most 0.8 eV. The larger ones among them had had about 50 to 65 starts on PET-MAD, where later ones have 112."], "first_starts_that_became_something_else_on_PET-MAD": {"SiOH* + H*": 7}, "formation_energy_eV": {"reaction": "H2O(g) + SiH4(g) → SiHOH* + 2 H2(g)", "rev-vdW-DF2": -1.76, "r²SCAN+rVV10": -1.87, "optB88-vdW": -1.67, "RPBE": -1.13, "range": "0.74 eV, 46% of their mean size (0.20 eV without RPBE)", "signs": "agree"}, "in_rev-vdW-DF2": {"bonded": "Si to 2 Mo and 2 Si; H to 1 Mo", "bonds_to_the_slab_Å": {"Si3–Si(s)": [2.28, 2.28], "Si3–Mo(s)": [2.58, 3.19], "H4–Mo(s)": [1.84]}, "own_bonds_Å": {"O1–H2": 0.97, "O1–Si3": 1.66, "Si3–H4": 1.77}, "bader_charge_e": -0.29, "bader_charges_e": {"O1": -1.37, "H2": 0.57, "Si3": 0.99, "H4": -0.47}, "work_function_eV": {"clean": 4.45, "with_it": 4.43}, "d_band_centre_of_the_bonded_atoms_when_clean_eV": -0.11, "largest_move_of_a_slab_atom_Å": 0.22, "wavenumbers_cm-1": "98 114 217 278 293 304 449 804 871 888 1522 3712", "poses_and_their_eV_above_it_on_the_structures_mesh": [["Si to 2 Mo and 2 Si; H to 1 Mo", 0.0], ["Si to 1 Mo and 2 Si", 0.25]], "structure_Å": "O1 0.00 0.00 3.34; H2 0.18 0.89 3.68; Si3 -0.03 -0.11 1.68; H4 -0.38 -1.85 1.81; Si(s) 1.50 0.06 0.00; Si(s) -1.39 0.61 0.00; Mo(s) -0.40 -2.01 -0.03; Mo(s) 0.48 2.51 -0.06"}, "run_times": ["a search for a fragment's poses with the learned potential PET-MAD (88 atoms): 121 s on 16 vCPUs (AMD EPYC).", "relaxations with a learned potential, and not DFT (88 atoms): 18 s on one shared H100.", "rev-vdW-DF2 relaxation of a slab, 6 runs (84 to 88 atoms): 23 to 275 s each on 16 vCPUs (AMD EPYC, Intel Xeon).", "rev-vdW-DF2 single point on a slab, with a search for lower electronic states, 3 runs (84 to 88 atoms): 35 to 518 s each on 16 vCPUs (AMD EPYC, Intel Xeon).", "r²SCAN+rVV10 single point on a slab, with a search for lower electronic states, 2 runs (84 to 88 atoms): 125 to 251 s each on 16 vCPUs (AMD EPYC, Intel Xeon).", "optB88-vdW single point on a slab, with a search for lower electronic states, 2 runs (84 to 88 atoms): 63 to 140 s each on 16 vCPUs (Intel Xeon).", "RPBE single point on a slab, with a search for lower electronic states, 2 runs (84 to 88 atoms): 31 to 101 s each on 16 vCPUs (AMD EPYC, Intel Xeon).", "rev-vdW-DF2 force constants of an adsorbate by finite differences in the DFT code (88 atoms): 341 s on 16 vCPUs (AMD EPYC)."]}